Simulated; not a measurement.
{"property": "core-level binding energies and their shifts (XPS)", "surface": "bare Mo(110)", "species": "thiophene (thiophene), after a reaction on the surface. Its S is bonded to 2 Mo of the surface; 1 of its C is bonded to 3 Mo of the surface; 3 of its C are each bonded to 1 Mo of the surface; 1 of its H is bonded to 1 Mo of the surface. It has rearranged. Within the adsorbate 1 S–C bond opened.", "structure_from": "r²SCAN+rVV10 in our DFT code relaxed it, after a search with a learned potential. That search was for the whole adsorbate and met this product on the way, so other products may lie lower, and the barrier to it wasn't calculated. In that functional it lies at -4.44 eV from the clean slab and the free adsorbate.", "series": ["Core levels of the products of the adsorption of aromatic rings on bare Mo(110), changing the ring", "Core levels of the products of the adsorption of thiophene on the close-packed faces of bare metals, changing the metal", "Core levels of the products of the adsorption of thiophene on the metals, nitrides and oxides that meet in selective deposition, changing the surface"], "slab": "The slab was cut from the bulk crystal, with 4 atomic layers. The lowest 2 are held at the bulk's places. Here its cell has 64 Mo, 4 C, S and 4 H in all, on 1.12 nm², which makes 0.89 of the added species per nm².", "definition": "A binding energy is the energy that takes one electron out of that atom's core shell, with the other electrons relaxed and the nuclei held, as in the main line of an X-ray photoelectron spectrum (XPS). It counts from the Fermi level. For a shift from a gas, the clean face's work function is added. A shift is this line less the other, so that a positive one is a higher binding energy. Its initial-state part is the change in the depth of the shell's Kohn–Sham level without a hole, and its final-state part is the rest, which is negative where the hole is better screened. Satellites, multiplets and vibrations are left out.", "method": "Plane-wave PAW DFT in VASP 6.6.1, in r²SCAN, RPBE and PBEsol, all on that one structure, with a cutoff of 450 eV, real-space projectors, Gaussian smearing of 0.15 eV, a Γ-centred 3×3 mesh, and the Coulomb kernel cut off across the vacuum. The PAW files are Mo_sv, C, S_GW and H. Each energy is the difference of two self-consistent total energies, with and without the hole (ΔSCF). The hole is spherical and has no spin, and the rest of the core is frozen. The runs have no spin. The electron goes to the Fermi level. Our own classical correction, for a charge and its mirror image with the calculated dipole, takes out the repulsion of the hole's periodic images. Charges are Bader's, from critic2, and count the hole's own. They're only a rough guide to a shift, since a hole makes its atom's basin swell, and the border between two atoms of one element moves easily. So a species' gain of Bader electrons overstates what the hole draws from the slab, most of all where its atom is bonded to the surface. A bond here is a distance within about 0.4 Å of the sum of two covalent radii.", "scale": "The calculation gives only differences, so each functional is made to match one measured line of each element, which no shift depends on: S 2p3/2 at 170.2 eV in H2S gas (as given by Jolly, 1980); C 1s at 290.84 eV in CH4 gas (as given by Wang and Chong, 2025); Mo 3d5/2 at 227.9 eV from the Fermi level in molybdenum (as given by the X-Ray Data Booklet).", "known_errors": "Our lab check was on faces of metals, clean and with atoms or small molecules. r²SCAN missed 19 measured shifts of the substrate's own top atoms by 0.07 eV on average, or 20% of their mean size (RPBE by 0.06 eV and PBEsol by 0.06 eV), and by 0.1 at most, and had the right sign in 15 of the 15 of 0.2 eV or more. It missed 34 binding energies by 0.20 eV on average, or 0.05% (RPBE by 0.26 eV and PBEsol by 0.27 eV), and by 0.7 at most. In a change of those from one species or surface to another it missed by 0.29 eV, or 23% of the changes' mean size. That met our own marks. It had no case like this one, with such a species on this sort of substrate, so these values' errors may be larger. On the molecules by which we chose the PAW files, r²SCAN's shifts differed on average from those of all-electron PySCF, whose whole core relaxes, by 0.29 eV for S (6%; 6 molecules; 0.05 eV in the final-state part alone), 0.05 eV for C (1%; 10 molecules; 0.03 eV in the final-state part alone) and 0.17 eV for Mo (3%; 4 molecules; 0.04 eV in the final-state part alone). In tests on Al, Cu or Ru, a line moved by 0.02 eV on average and 0.07 at most with the holes twice as far apart, at the same coverage (6 holes, in PBEsol); by 0.01 eV on average and 0.02 at most with a finer k-mesh (6 holes, in PBEsol); by 0.04 eV on average and 0.14 at most with a cutoff of 600 eV and exact projectors (6 holes, in r²SCAN). At the top of a tall species the holes' distance moved one by 0.11 eV. No thicker slab of a metal was tested. No shift of a surface species from a free molecule was checked against measurements, and such a one also has the error of the face's vacuum level. The lines are for this coverage, and include the field of the species in the other cells. In three PBEsol tests outside metals, a quarter of the coverage moved a line by 0.14 to 0.37 eV, or 14 to 27% of the species' change to the vacuum level. A line also depends on its structure: bonds 0.02 Å shorter moved one molecule's Hf 4f by 0.22 eV.", "not_calculated": "The lines of 1 further sort of atom in or beside the species.", "substrate": {"about": "Its own lines are of a hole in a supercell of 64 atoms of the bulk crystal, at the slab's calculated lattice. The scales' crystals have lattices of their own, so even a pure metal's line can differ a little from the one that sets its scale.", "binding_energy_eV": {"Mo 3d5/2": {"r²SCAN": 227.9, "RPBE": 227.9, "PBEsol": 227.9}}, "clean_face's_work_function_eV": {"r²SCAN": 4.63, "RPBE": 4.45, "PBEsol": 4.74}, "work_function_with_the_species_in_r²SCAN_eV": 4.13}, "lines": [{"line": "S 2p3/2", "atom": "S1", "which_is": "S in C4H4S, bonded to C, and to 2 Mo of the surface", "atoms_like_it_with_itself": 1, "bond_lengths_ang": {"C": [1.79], "surface Mo": [2.39, 2.45]}, "height_over_the_clean_face's_outermost_heavy_atom_ang": 2.0, "binding_energy_eV": {"r²SCAN": 162.34, "RPBE": 162.41, "PBEsol": 162.47}, "shifts": [{"from": "free thiophene's S bonded to 2 C", "eV": {"r²SCAN": -2.87, "RPBE": -2.93, "PBEsol": -2.68}, "initial-state_part_in_r²SCAN_eV": 0.47, "final-state_part_in_r²SCAN_eV": -3.34}], "in_r²SCAN": {"bader_charge_without_and_with_the_hole_e": [-0.41, -0.39], "species'_gain_of_bader_electrons_with_the_hole": 0.82, "correction_for_the_hole's_images_already_included_eV": 0.0}}, {"line": "C 1s", "atom": "C2", "which_is": "C in C4H4S, bonded to H and C, and to 3 Mo of the surface", "atoms_like_it_with_itself": 1, "bond_lengths_ang": {"H": [1.15], "C": [1.44], "surface Mo": [2.19, 2.21, 2.27]}, "height_over_the_clean_face's_outermost_heavy_atom_ang": 1.5, "binding_energy_eV": {"r²SCAN": 283.8, "RPBE": 283.87, "PBEsol": 284.02}, "shifts": [{"from": "free thiophene's C bonded to H, C and S", "eV": {"r²SCAN": -2.29, "RPBE": -2.32, "PBEsol": -2.06}, "initial-state_part_in_r²SCAN_eV": 0.98, "final-state_part_in_r²SCAN_eV": -3.27}], "in_r²SCAN": {"bader_charge_without_and_with_the_hole_e": [-0.65, -1.3], "species'_gain_of_bader_electrons_with_the_hole": 0.91, "correction_for_the_hole's_images_already_included_eV": 0.0}}, {"line": "C 1s", "atom": "C3", "which_is": "C in C4H4S, bonded to H and 2 C, and to Mo of the surface", "atoms_like_it_with_itself": 1, "bond_lengths_ang": {"H": [1.09], "C": [1.43, 1.44], "surface Mo": [2.25]}, "height_over_the_clean_face's_outermost_heavy_atom_ang": 2.3, "binding_energy_eV": {"r²SCAN": 284.27, "RPBE": 284.27, "PBEsol": 284.37}, "shifts": [{"from": "free thiophene's C bonded to H and 2 C", "eV": {"r²SCAN": -1.54, "RPBE": -1.64, "PBEsol": -1.41}, "initial-state_part_in_r²SCAN_eV": 1.45, "final-state_part_in_r²SCAN_eV": -2.99}], "in_r²SCAN": {"bader_charge_without_and_with_the_hole_e": [-0.15, -1.25], "species'_gain_of_bader_electrons_with_the_hole": 0.83, "correction_for_the_hole's_images_already_included_eV": 0.0}}, {"line": "C 1s", "atom": "C4", "which_is": "C in C4H4S, bonded to H and 2 C, and to Mo of the surface", "atoms_like_it_with_itself": 1, "bond_lengths_ang": {"H": [1.09], "C": [1.43, 1.43], "surface Mo": [2.59]}, "height_over_the_clean_face's_outermost_heavy_atom_ang": 2.4, "binding_energy_eV": {"r²SCAN": 284.56, "RPBE": 284.53, "PBEsol": 284.64}, "shifts": [{"from": "free thiophene's C bonded to H and 2 C", "eV": {"r²SCAN": -1.26, "RPBE": -1.37, "PBEsol": -1.14}, "initial-state_part_in_r²SCAN_eV": 1.82, "final-state_part_in_r²SCAN_eV": -3.08}], "in_r²SCAN": {"bader_charge_without_and_with_the_hole_e": [-0.17, -1.25], "species'_gain_of_bader_electrons_with_the_hole": 0.83, "correction_for_the_hole's_images_already_included_eV": 0.0}}, {"line": "C 1s", "atom": "C5", "which_is": "C in C4H4S, bonded to H, C and S, and to Mo of the surface", "atoms_like_it_with_itself": 1, "bond_lengths_ang": {"H": [1.09], "C": [1.43], "S": [1.79], "surface Mo": [2.2]}, "height_over_the_clean_face's_outermost_heavy_atom_ang": 2.3, "binding_energy_eV": {"r²SCAN": 284.01, "RPBE": 284.02, "PBEsol": 284.14}, "shifts": [{"from": "free thiophene's C bonded to H, C and S", "eV": {"r²SCAN": -2.08, "RPBE": -2.17, "PBEsol": -1.94}, "initial-state_part_in_r²SCAN_eV": 0.95, "final-state_part_in_r²SCAN_eV": -3.03}], "in_r²SCAN": {"bader_charge_without_and_with_the_hole_e": [-0.34, -1.25], "species'_gain_of_bader_electrons_with_the_hole": 0.88, "correction_for_the_hole's_images_already_included_eV": 0.0}}, {"line": "Mo 3d5/2", "atom": "Mo6", "which_is": "surface Mo bonded to 10 Mo, and to 3 C of the species", "atoms_like_it_with_itself": 1, "bond_lengths_ang": {"Mo": "2.64 to 3.17", "species C": [2.25, 2.27, 2.59]}, "height_over_the_clean_face's_outermost_heavy_atom_ang": 0.1, "binding_energy_eV": {"r²SCAN": 227.79, "RPBE": 227.78, "PBEsol": 227.78}, "shifts": [{"from": "the substrate's own line", "eV": {"r²SCAN": -0.11, "RPBE": -0.12, "PBEsol": -0.11}, "initial-state_part_in_r²SCAN_eV": -0.01, "final-state_part_in_r²SCAN_eV": -0.1}], "in_r²SCAN": {"bader_charge_without_and_with_the_hole_e": [0.31, -0.15], "correction_for_the_hole's_images_already_included_eV": 0.0}}, {"line": "Mo 3d5/2", "atom": "Mo7", "which_is": "surface Mo bonded to H and 10 Mo, and to C of the species", "atoms_like_it_with_itself": 1, "bond_lengths_ang": {"H": [2.02], "Mo": "2.64 to 3.18", "species C": [2.21]}, "height_over_the_clean_face's_outermost_heavy_atom_ang": 0.0, "binding_energy_eV": {"r²SCAN": 227.86, "RPBE": 227.83, "PBEsol": 227.83}, "shifts": [{"from": "the substrate's own line", "eV": {"r²SCAN": -0.04, "RPBE": -0.06, "PBEsol": -0.07}, "initial-state_part_in_r²SCAN_eV": 0.05, "final-state_part_in_r²SCAN_eV": -0.09}], "in_r²SCAN": {"bader_charge_without_and_with_the_hole_e": [0.16, -0.28], "correction_for_the_hole's_images_already_included_eV": 0.0}}, {"line": "Mo 3d5/2", "atom": "Mo8", "which_is": "surface Mo bonded to 10 Mo, and to C and S of the species", "atoms_like_it_with_itself": 1, "bond_lengths_ang": {"Mo": "2.70 to 3.21", "species C": [2.19], "species S": [2.45]}, "height_over_the_clean_face's_outermost_heavy_atom_ang": 0.2, "binding_energy_eV": {"r²SCAN": 227.79, "RPBE": 227.77, "PBEsol": 227.77}, "shifts": [{"from": "the substrate's own line", "eV": {"r²SCAN": -0.11, "RPBE": -0.12, "PBEsol": -0.13}, "initial-state_part_in_r²SCAN_eV": -0.01, "final-state_part_in_r²SCAN_eV": -0.1}], "in_r²SCAN": {"bader_charge_without_and_with_the_hole_e": [0.45, -0.02], "correction_for_the_hole's_images_already_included_eV": 0.0}}, {"line": "Mo 3d5/2", "atom": "Mo9", "which_is": "surface Mo bonded to 10 Mo, and to C of the species", "atoms_like_it_with_itself": 1, "bond_lengths_ang": {"Mo": "2.72 to 3.20", "species C": [2.2]}, "height_over_the_clean_face's_outermost_heavy_atom_ang": 0.2, "binding_energy_eV": {"r²SCAN": 227.87, "RPBE": 227.84, "PBEsol": 227.84}, "shifts": [{"from": "the substrate's own line", "eV": {"r²SCAN": -0.02, "RPBE": -0.06, "PBEsol": -0.06}, "initial-state_part_in_r²SCAN_eV": 0.12, "final-state_part_in_r²SCAN_eV": -0.14}], "in_r²SCAN": {"bader_charge_without_and_with_the_hole_e": [0.28, -0.17], "correction_for_the_hole's_images_already_included_eV": 0.0}}], "agreement_of_the_functionals": {"shifts_whose_sign_they_agree_on": 7, "shifts_whose_sign_they_disagree_on": 0, "other_shifts_within_0.1_eV_of_zero_in_one_or_more": 2, "their_mean_span": "0.14 eV, or 13% of the shifts' mean size"}, "clean_face's_top_atoms'_binding_energies_in_r²SCAN_eV": ["Mo bonded to 10 Mo, 0.0 Å deep: 227.71", "Mo bonded to 14 Mo, 2.1 Å deep: 228.03"], "structure": {"about": "In Å, with z along the outward normal. The atoms with lines are numbered, and the rest of the species and the slab's nearest atoms follow.", "cell_ang": [[10.891, 0.0, 0.0], [-3.63, 10.268, 0.0], [0.0, 0.0, 20.0]], "atoms": ["S1 0.00 0.00 0.00", "C2 -2.96 0.60 -0.45", "C3 -2.65 1.80 0.28", "C4 -1.36 2.38 0.40", "C5 -0.07 1.76 0.31", "Mo6 -2.54 2.28 -1.91", "Mo7 -4.29 -0.33 -1.95", "Mo8 -1.59 -0.43 -1.81", "Mo9 0.20 2.20 -1.83", "H -3.44 2.30 0.83", "H -1.36 3.37 0.86", "H 0.71 2.13 0.96", "H -3.94 0.17 -0.03", "Mo 1.25 -0.42 -1.99", "Mo -3.38 0.89 -4.12", "Mo -3.41 4.77 -2.00", "Mo -0.66 -2.95 -2.00", "Mo -6.99 -0.37 -2.00", "Mo -1.55 3.49 -4.15", "Mo -0.67 4.77 -2.02", "Mo -5.22 -1.67 -4.15", "Mo -0.69 0.90 -4.08", "Mo -5.29 2.25 -2.01", "Mo -3.39 -2.94 -2.02", "Mo 2.97 2.21 -2.00", "Mo -2.50 -1.67 -4.14", "Mo 1.15 3.48 -4.14", "Mo -4.30 3.47 -4.13", "Mo -6.11 0.90 -4.13", "Mo 2.05 4.75 -2.00", "Mo 0.22 -1.65 -4.12", "Mo -6.11 -2.93 -2.00", "Mo 2.04 0.92 -4.12"]}, "run_times": ["the ground state of a slab in VASP, in PBEsol and then RPBE and then r²SCAN (73 atoms): 2,715 s on 16 vCPUs (AMD EPYC).", "a core hole of a slab in VASP, in PBEsol and then RPBE and then r²SCAN, 9 runs (73 atoms): 1,841 to 23,386 s each on 16 vCPUs (AMD EPYC, Intel Xeon)."]}